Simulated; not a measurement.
{"formula": "ZnInGaO4", "space_group": "R3m", "property": "a dopant's or impurity's charge states, levels and formation energy", "of": {"defect": "Ti on Zn's site"}, "series": ["Guests on Zn's site in ZnInGaO4 (R3m)", "Ti on Zn's site in different crystals"], "results": {"r²SCAN": {"method": {"name": "r²SCAN supercell at one k-point, searched from several starting structures in PBEsol, corrected for its size, and set against HSE06's band edges, with the energies of the states that are stable or nearly so from a larger supercell of 175 atoms", "program": "VASP 6.6.1 for the supercells and the alignment of the band edges, and our DFT code for the host's permittivities, gap in HSE06 and competing phases, with our own scripts for the search, the relaxations and the size correction", "known_error": "As it's run here, against 45 measured levels of 3d metals on a site (19 in Si or Ge), this method was 0.21 eV off on average, or 17% of the gap (101% at worst), and mostly too high, where guessing mid-gap is 24% off. Any that it didn't find in the gap (8) count as at its edge. That missed our pass mark, since it often mistook the change from one guest to another. As it's run here, 30 levels of 3d metals were 0.19 eV from measured ones on average, or 22% of their mean depth, and mostly too high. Any that it didn't find in the gap (1) count as at its edge. The tests of the method as it's run here weren't blind: the calculation, and our rules for which values count, were refined after results on those cases had been seen, though nothing was fitted to them. With earlier builds and no larger supercell, a blind test passed our mark on 28 levels of Ti to Cu, nearly all in tetrahedral semiconductors, whose depths were 0.18 eV from measured ones on average (21% of the mean depth), though both in gaps of over 3.5 eV were 0.8 eV too high. Formation energies were checked only for 8 interstitial 3d metals in Si, and were 0.43 eV (16%) from measured ones on average, and mostly too low.", "formation_energies": "They are VASP's, all lowered by 0.17 eV, which is our DFT code's difference from it on single points at a charge of +2, each with its own elements. That is because VASP's PAW files here are lighter."}, "values": {"host_band_gap_in_HSE06_eV": 3.03, "stable_charges": [2, 1, 0], "further_charges_may_be_stable": true, "transition_levels": [{"charges": "+2/+1", "rests_on": "the carrier's orbital in the distorted cell without it, which avoids self-interaction", "above_valence_band_eV": 2.91, "below_conduction_band_eV": 0.11, "kind": "electron localised at the defect"}, {"charges": "+1/0", "above_valence_band_eV": null, "below_conduction_band_eV": null}], "formation_energy_with_fermi_level_at_valence_band_top_eV": {"+2": -5.55, "+1": -2.64, "0": null}, "formation_energy_with_fermi_level_in_mid_gap_eV": -2.52, "growth_for_these_energies": {"favours_the_defect": "most", "chemical_potentials_from_elements_at_0_K_eV": {"Ti": -3.92, "Zn": -0.21}, "in_equilibrium_with": ["the phases into which the crystal would decompose, in its place", "solid InO from Alexandria", "solid ZnO from the Materials Project", "solid In₂O₃ from the Materials Project", "solid Zn₂Ti₃O₈ from the Materials Project"]}, "unpaired_electrons": {"+2": 0, "+1": 1}}, "bader_charges": {"method": "Bader's partition of r²SCAN's density in our DFT code, on VASP's structures and spins, in units of e. They are usually much smaller than formal charges.", "by_the_cell's_charge": {"+2": {"guest": 2.28, "atom_that_it_replaces": 1.32, "nearest_neighbours": [{"element": "O", "count": 4, "mean_charge": -1.25, "in_the_perfect_crystal": -1.31}]}}}, "second_code": {"method": "Our DFT code repeated the stable states in r²SCAN as single points on VASP's structures and spins, with its own PAW files and its own energies of the elements. It then searched each for a lower electronic state, with the spin free and the atoms held. The structures, the band edges, any change in a larger supercell and any hydrogen-like estimate are taken from the first calculation, so those aren't checked. For a localised carrier only the closed shell at its structure was repeated, since its energy is taken from that.", "levels_above_valence_band": {"(+2/+1)": {"VASP_eV": 2.91, "dft_eV": 2.98, "difference_as_percent_of_the_gap": 2.3}}, "formation_energy_from_the_elements_in_mid_gap": {"VASP_eV": -6.06, "dft_eV": -6.24, "difference_as_percent": -2.9}, "search_by_charge": {"+2": "It found no state more than 0.05 eV lower."}}}, "HSE06": {"method": {"name": "HSE06 supercell at one k-point, with the atoms relaxed from where r²SCAN left them after a search in PBEsol, and corrected for its size, with r²SCAN's changes of energy in a larger supercell of 175 atoms", "program": "Our DFT code, after the semilocal runs in VASP 6.6.1, with our own scripts for the search, the relaxations and the size correction", "known_error": "As it's run here, against 45 measured levels of 3d metals on a site (19 in Si or Ge), this method was 0.18 eV off on average, or 16% of the gap (101% at worst), where guessing mid-gap is 24% off. Any that it didn't find in the gap (7) count as at its edge. That missed our pass mark, since it often mistook the change from one guest to another. As it's run here, 30 levels of 3d metals were 0.18 eV from measured ones on average, or 21% of their mean depth. Any that it didn't find in the gap (5) count as at its edge. The tests of the method as it's run here weren't blind: the calculation, and our rules for which values count, were refined after results on those cases had been seen, though nothing was fitted to them."}, "values": {"host_band_gap_eV": 3.06, "stable_charges": [2, 1, 0], "further_charges_may_be_stable": true, "transition_levels": [{"charges": "+2/+1", "rests_on": "a hydrogen-like model with r²SCAN's band mass", "above_valence_band_eV": 2.95, "below_conduction_band_eV": 0.11, "kind": "shallow donor"}, {"charges": "+1/0", "rests_on": "a hydrogen-like model with r²SCAN's band mass", "above_valence_band_eV": 3.03, "below_conduction_band_eV": 0.03, "kind": "shallow donor"}]}}, "DD-RSH-CAM": {"method": {"name": "DD-RSH-CAM supercell at one k-point, with the atoms relaxed from where r²SCAN left them after a search in PBEsol, and corrected for its size, with r²SCAN's changes of energy in a larger supercell of 175 atoms", "program": "Our DFT code, after the semilocal runs in VASP 6.6.1, with our own scripts for the search, the relaxations and the size correction", "known_error": "As it's run here, against 42 measured levels of 3d metals on a site (19 in Si or Ge), this method was 0.23 eV off on average, or 19% of the gap (89% at worst), where guessing mid-gap is 24% off. Any that it didn't find in the gap (7) count as at its edge. That missed our pass mark, since it often mistook the change from one guest to another. It gave no value for 3 more. As it's run here, 27 levels of 3d metals were 0.44 eV from measured ones on average, or 51% of their mean depth. We count that as a miss. Any that it didn't find in the gap (7) count as at its edge. It gave no value for 3 more, which may be the harder ones. The tests of the method as it's run here weren't blind: the calculation, and our rules for which values count, were refined after results on those cases had been seen, though nothing was fitted to them."}, "values": {"host_band_gap_eV": 4.49, "stable_charges": [2, 1, 0], "further_charges_may_be_stable": true, "transition_levels": [{"charges": "+2/+1", "above_valence_band_eV": 4.12, "below_conduction_band_eV": 0.37}, {"charges": "+1/0", "above_valence_band_eV": null, "below_conduction_band_eV": null}], "capture_of_a_carrier": {"charge_before": 1, "captures": "hole", "zero_phonon_line_eV": 4.12, "relaxation_energy_eV": 1.36, "mean_phonon_energy_meV": 72, "huang_rhys_factor": 18.9, "classical_barrier_to_nonradiative_capture_eV": 1.4, "emission_peak_if_radiative_eV": 2.76, "emission_width_at_300_K_eV": 0.79}}}}, "agreement": "The functionals r²SCAN, HSE06 and DD-RSH-CAM agree that this defect can turn positive (a donor level), and that it is stable at a charge of +2, +1 and 0. A level counts here however deep it is, and needn't dope the crystal. Further charges may be stable in each. The one level that can be compared is (+2/+1): r²SCAN, HSE06 and DD-RSH-CAM put it 96%, 96% and 92% of the way up their gaps, and differ by 4% of the gap. In HSE06 it is taken as shallow, with a hydrogen-like model's depth. Levels that aren't settled in r²SCAN and DD-RSH-CAM are left out of this comparison, and may differ more. These results aren't independent: the hybrids start from r²SCAN's structures and spins, or from each other's, and try no other charge, and r²SCAN takes HSE06's band edges.", "formation_energy_from_the_elements_in_mid_gap": {"about": "The guest comes from its element at 0 K, and any atom that it replaces returns to its own, so no compound limits their chemical potentials. The Fermi level is in the middle of HSE06's gap, and each method has its own lowest charge there. The elements have r²SCAN's structures and magnetic orders in each method, but for weak moments and moves worth under 0.05 eV, and any change that r²SCAN found in a larger supercell is added in each. Unless it's noted otherwise, the r²SCAN and rev-vdW-DF2 values are VASP's, shifted by our DFT code's difference from it on single points in r²SCAN. The HSE06 value comes from the same code and supercells as its levels, with no dispersion forces. The rev-vdW-DF2 value comes from single points in VASP on r²SCAN's structures and spins, at each charge within 0.5 eV of the lowest in r²SCAN. HSE06's and rev-vdW-DF2's formation energies haven't been checked against measurements. HSE06's value rests on elemental Ti, and a hybrid is poorly suited to a metal with partly filled d bands.", "r²SCAN": {"program": "VASP, shifted towards our DFT code", "charge": 2, "energy_eV": -6.24}, "HSE06": {"program": "our DFT code", "charge": 2, "energy_eV": -6.29, "by_charge_with_fermi_level_at_valence_band_top_eV": {"+2": -9.35}}, "rev-vdW-DF2": {"program": "VASP, shifted towards our DFT code", "charge": 2, "energy_eV": -6.08}, "agreement": {"on_the_sign": "they agree", "spread_eV": 0.21, "spread_as_percent_of_the_mean_size": 3}}, "explaining_quantities": {"about": "These are for the first supercell, and the charges that came out stable, except those whose energy is only an estimate. Each functional relaxes from the last one's structure, and stops once it's predicted to gain under 8 meV more (16 in r²SCAN, after its first step), so distances may be a few hundredths of an Å off its own minimum, or still the last one's. One k-point can split bonds that should be equal, by as much as 6% for a soft centre in a narrow gap, and so a splitting of that size doesn't show a real distortion. A guest's move off its site may be false too. Orbitals are Kohn–Sham ones at the supercell's one k-point, which misses the band edges, and count from that functional's own valence-band top with no correction for the cell's charge, so they aren't transition levels. The nearest atoms needn't all be bonded.", "host_band_edges_on_r²SCAN's_structure_with_the_mean_potentials_aligned": {"r²SCAN": {"valence_band_top_eV": 0.0, "conduction_band_bottom_eV": 1.76}, "HSE06": {"valence_band_top_eV": -0.96, "conduction_band_bottom_eV": 2.07}}, "host_static_permittivity_in_r²SCAN_principal_values": [9.4, 9.4, 13.0], "r²SCAN": {"moments_and_shares": "within VASP's atomic spheres", "nearest_atoms_of_the_replaced_atom_Å": {"O": [1.97, 1.99, 1.99, 1.99]}, "by_charge": {"+2": {"nearest_atoms_Å": {"O": [1.86, 1.86, 1.86, 1.87, 2.3]}, "guest_off_its_site_Å": 0.06, "largest_move_of_a_host_atom_Å": 0.16, "the_cell's_moment_μB": 0, "highest_filled_orbital": {"eV": -0.31, "percent_on_the_guest": 0}, "lowest_empty_orbital": {"eV": 2.62, "percent_on_the_guest": 2}}, "+1": {"nearest_atoms_Å": {"O": [1.91, 1.95, 1.97, 2.01, 2.24]}, "guest_off_its_site_Å": 0.13, "largest_move_of_a_host_atom_Å": 0.16, "percent_of_the_trapped_carrier_on_the_guest": 87}}}, "HSE06": {"moments_and_shares": "Hirshfeld's and Voronoi's, in our DFT code", "nearest_atoms_of_the_replaced_atom_Å": {"O": [1.98, 2.0, 2.0, 2.0]}, "by_charge": {"+2": {"nearest_atoms_Å": {"O": [1.84, 1.84, 1.84, 1.86]}, "guest_off_its_site_Å": 0.06, "largest_move_of_a_host_atom_Å": 0.18, "the_cell's_moment_μB": 0, "highest_filled_orbital": {"eV": -0.27, "percent_on_the_guest": 0}, "lowest_empty_orbital": {"eV": 3.95, "percent_on_the_guest": 1}}}}, "DD-RSH-CAM": {"moments_and_shares": "Hirshfeld's and Voronoi's, in our DFT code", "nearest_atoms_of_the_replaced_atom_Å": {"O": [1.99, 2.0, 2.0, 2.0]}, "by_charge": {"+2": {"nearest_atoms_Å": {"O": [1.83, 1.83, 1.83, 1.85]}, "guest_off_its_site_Å": 0.06, "largest_move_of_a_host_atom_Å": 0.2, "the_cell's_moment_μB": 0, "highest_filled_orbital": {"eV": -0.19, "percent_on_the_guest": 0}, "lowest_empty_orbital": {"eV": 5.42, "percent_on_the_guest": 1}}, "+1": {"nearest_atoms_Å": {"O": [1.91, 1.94, 1.96, 2.04, 2.24]}, "guest_off_its_site_Å": 0.14, "largest_move_of_a_host_atom_Å": 0.16, "the_cell's_moment_μB": 1, "moment_on_the_guest_μB": 0.89, "highest_filled_orbital": {"eV": 2.43, "percent_on_the_guest": 75}, "lowest_empty_orbital": {"eV": 5.5, "percent_on_the_guest": 1}}}}}, "structure": {"host": {"relaxed_in": "r²SCAN", "relaxed_by": "our DFT code", "cell": {"a": 3.311, "c": 25.765}, "sites": [["Zn", "3a", 0, 0, 0], ["In", "3a", 0, 0, 0.2157], ["Ga", "3a", 0, 0, 0.4317], ["O", "3a", 0, 0, 0.0977], ["O", "3a", 0, 0, 0.3553], ["O", "3a", 0, 0, 0.5074], ["O", "3a", 0, 0, 0.9235]], "starting_structure": "a calculated one from the Materials Project"}, "defect_in_r²SCAN": {"supercell_vectors_Å": [[-4.966, -8.601, 0.0], [4.966, -8.601, 0.0], [-1.655, -4.779, 8.588]], "the_16_nearest_atoms_from_the_guest_by_charge_Å": {"+2": [["O", -1.58, -0.89, 0.42], ["O", -0.01, 1.81, 0.42], ["O", 1.57, -0.9, 0.43], ["O", 0.0, 0.0, -1.87], ["O", 0.0, 0.0, 2.3], ["Ga", -0.01, 1.92, 2.54], ["Ga", -1.66, -0.95, 2.54], ["Ga", 1.66, -0.96, 2.56], ["Zn", 1.65, -2.91, -0.08], ["Zn", 3.35, 0.03, -0.08], ["Zn", -1.66, -2.92, -0.04], ["Zn", 1.69, 2.9, -0.05], ["Zn", -3.37, 0.03, -0.08], ["Zn", -1.71, 2.91, -0.08], ["In", 0.0, 1.94, -3.09], ["In", -1.68, -0.96, -3.1]], "+1": [["O", 1.64, -0.91, 0.39], ["O", -1.69, -0.88, 0.41], ["O", -0.06, 1.92, 0.43], ["O", -0.03, 0.03, -2.01], ["O", -0.02, 0.02, 2.24], ["Ga", 1.64, -0.93, 2.47], ["Ga", -1.71, -0.93, 2.45], ["Ga", -0.04, 1.96, 2.45], ["Zn", 1.63, -2.87, -0.14], ["Zn", -1.7, -2.85, -0.11], ["Zn", 3.32, 0.06, -0.15], ["Zn", 1.63, 2.92, -0.1], ["Zn", -3.39, 0.06, -0.14], ["Zn", -1.72, 2.92, -0.13], ["In", -0.03, 1.94, -3.12], ["In", -1.69, -0.93, -3.13]]}}}, "notes": {"on all the methods": ["Charges from +2 to 0 were calculated, in a supercell of 63 atoms whose images lie 9.9 Å apart. There, at one mean-value k-point, away from Γ, VASP relaxed 15 defect structures with PBEsol, and then, with r²SCAN, the best at each charge that the defect held. A relaxation stops, often at its first step in the second functional, once it is predicted to gain under 4 meV more in the first or 8 meV in the second (16 after its first step), and that gain is counted. One that runs out of steps may have up to 50 meV left. The size correction (after Kumagai and Oba) uses a static permittivity of 9.4 to 13.0 by axis. Of the structures in PBEsol, 4 began from random distortions, at a charge of +2. Where PBEsol left other forms near the best there, the lowest few were relaxed in r²SCAN too. That stage found no clearly lower state that is counted.", "Only the nearest neighbours are listed, so longer bonds may be left out.", "Every value leaves out spin–orbit coupling, which in r²SCAN narrows the host's gap by 0.02 eV (1%).", "The host was relaxed with its symmetry kept. On a coarser k-mesh that both codes took, VASP's gap with the supercell's PAW files differs from our DFT code's in HSE06 by −0.051 eV (−1.7%), and in DD-RSH-CAM by −0.065 eV (−1.5%). The conduction-band bottom is set by our DFT code's gap, so depths below it from VASP's cells would change by as much against VASP's own.", "DD-RSH-CAM's share of exact exchange comes from the electronic permittivity in r²SCAN, and wasn't made self-consistent. Fitted to the screening in the random-phase approximation on r²SCAN's bands, its inverse range is 1.45 Å⁻¹.", "The search can still miss a lower structure. In 91 settled defects of a random sample, twelve further random starting structures at each charge that they held lowered the least energy at some Fermi level by over 0.1 eV in 11, in r²SCAN's first supercell. The median of those falls was 0.4 eV (17% of the gap), and the largest 1.9 eV. Counting unstable charges too, 27 of 424 states fell by over 0.1 eV. This record's values include no such further random structures.", "To scale any error here, 0.1 eV is 3.3% of this crystal's gap in HSE06. The tests and other runs of ours that the methods' notes cite mostly used earlier builds of the programs."], "on r²SCAN": ["Aligned by the mean electrostatic potential, HSE06's valence-band top lies 0.96 eV below r²SCAN's, and its conduction-band bottom 0.32 eV above r²SCAN's, whose gap is 1.76 eV with the supercell's settings. Unless it is said below, a deep level stays put while those edges move, so its depth changes by that edge's shift.", "With r²SCAN, VASP also relaxed the states that are stable or nearly so in a larger supercell, of 175 atoms whose images lie 12.8 Å apart, and corrected them likewise. That changed their energies by −0.04 eV at +2 and −0.04 eV at +1 with the electron trapped. The results include those changes, while the structures are the first cell's. Any other charge takes the change of the nearest one that was repeated without a trapped carrier. Counting from the valence-band top, the first cell alone gave (+2/+1) at 2.91 eV; (+1/0) not settled.", "At the level (+2/+1) the electron is localised on a single Ti (one with 5 O neighbours). Its energy is taken from the orbital that it fills, in the distorted cell with that orbital empty, since r²SCAN would spread it out, and moves with the conduction-band bottom from r²SCAN to HSE06. The level (+1/0) isn't given: a further electron may well be held like the one before it, but this method can't show how deeply. It isn't known whether the defect can turn negative.", "At a charge of +2, it has 4 O at 1.86 Å, where Zn had 4 O at 1.99 Å. At a charge of +1 the defect has the localised electron. 87% of its orbital is on one Ti. The Ti's 5 bonds to O, of 1.86 to 2.30 Å, change by between −0.06 and +0.14 Å.", "These energies put the crystal 22 meV per atom above its competing phases of other formulas, which is within the functional's error, so it is taken as level with them, which narrows the chemical potentials' range or fixes them.", "Where Ti has a partly filled d or f shell, its levels are less sure, since r²SCAN misplaces such a shell.", "These further numbers aren't settled. The distortion that traps the electron costs 1.05 eV, so that its light would peak at 1.86 eV.", "These numbers aren't settled, and are only for information. With the Fermi level at the valence-band top, the formation energy came out at 0.36 eV or less at a charge of 0. A bound isn't a run's energy, but that of the next charge with a weakly bound carrier added.", "O₂ is taken as no richer than at 1000 K and 1 bar, and all else is at 0 K. With the Fermi level less than 2.77 eV above the valence-band top its energy is below zero, so it would form until it had pushed the Fermi level back.", "HSE06 often makes so wide a gap too narrow, by a few tenths of an eV or, in the widest, by over 2 eV, so levels may lie further from one edge or both than is given, and one just inside the true gap may be missed. The edges' error also passes into the formation energies of charged states, and of those with a shallow or localised carrier.", "The chemical potentials rest on energies at 0 K in r²SCAN, by our DFT code, of the elements, the host and any competing phases, each relaxed within its symmetry and searched for lower magnetic states in small cells. Those phases were picked from lists of known and predicted crystals by earlier calculations and learned potentials' estimates, so one may have been missed. Unmeasured cells that seem to be only the host with a little of the guest weren't counted.", "The potentials depend on a compound of which our lists have no measured structure. If it isn't really so stable, the defect would usually cost less."], "on HSE06": ["Our DFT code then relaxed the perfect cell and two of the defect's structures in HSE06, on the same lattice. The perfect cell's atoms moved by up to 0.01 Å, which gained 0.02 eV, and the defect's structures were given the same moves beforehand. The valence-band top and the gap of 3.06 eV are HSE06's by our DFT code for the crystal's own cell, whose atoms were relaxed likewise, but on a k-mesh and with its symmetry kept. That widened the gap by 0.03 eV.", "At each structure's end our DFT code searched for a lower electronic state, with the net spin free. The atoms were held in that search, so it can miss a state that is lower only once they have moved. For the states that count it found none more than 0.03 eV lower.", "With r²SCAN, VASP also relaxed the states that are stable or nearly so in a larger supercell, of 175 atoms whose images lie 12.8 Å apart, and corrected them likewise. That changed their energies by −0.04 eV at +2 and −0.04 eV at +1. HSE06 wasn't run in that cell, and its energies at those charges are given the same changes. Any other charge takes the change of the nearest one that was repeated without a trapped carrier. Where its own electron is spread and not trapped, that state takes the change of the one without it.", "As the Fermi level rises through the gap, the defect's charge goes from +2 to +1, then 0. (+2/+1) is shallow: no deeper state of its electron was found, and a hydrogen-like model with a calculated band mass of 0.23 free-electron masses binds it by roughly 0.11 eV. (+1/0) is shallow: no deeper state of its electron was found, and a hydrogen-like model with a calculated band mass of 0.23 free-electron masses binds it by roughly 0.029 eV. No negative state was found to be stable in the gap.", "Counting from the valence-band top, the study from r²SCAN's energies, in HSE06's gap of 3.03 eV on r²SCAN's structure, has (+2/+1) at 2.91 eV; (+1/0) not settled. That study's energy at a charge of +1 isn't plain r²SCAN's, whose self-interaction tends to spread a carrier. The trapped electron's energy is taken from its orbital, as calculated in the same structure without that carrier.", "At a charge of +2, it has 4 O at 1.85 Å, where Zn had 4 O at 1.99 Å.", "The defect's own relaxation in HSE06 gained 0.04 eV at +2 and 0.01 eV at +1.", "Where Ti has a partly filled d or f shell, its levels are less sure, since its starting structures and spins come from semilocal functionals, and a hybrid too can misplace such a shell. No run was made at a negative charge, since the search stops where PBEsol shows no level of the defect's own for more electrons, so such a state isn't ruled out.", "A shallow level's depth isn't the hybrid's own, since the model takes the mass and permittivity that the study in r²SCAN used. HSE06 often makes so wide a gap too narrow, by a few tenths of an eV or, in the widest, by over 2 eV, so levels may lie further from one edge or both than is given, and one just inside the true gap may be missed."], "on DD-RSH-CAM": ["Our DFT code then relaxed the perfect cell and two of the defect's structures in DD-RSH-CAM, on the same lattice. The perfect cell's atoms moved by up to 0.02 Å, which gained 0.06 eV, and the defect's structures were given the same moves beforehand. The valence-band top and the gap of 4.49 eV are DD-RSH-CAM's by our DFT code for the crystal's own cell, whose atoms were relaxed likewise, but on a k-mesh and with its symmetry kept. That widened the gap by 0.06 eV. DD-RSH-CAM's share of exact exchange falls from 100% at short range to 24% at long range, which is the inverse of the crystal's electronic permittivity, and is half way between at 0.3 Å.", "At each structure's end our DFT code searched for a lower electronic state, with the net spin free. The atoms were held in that search, so it can miss a state that is lower only once they have moved. For the states that count it found none more than 0.03 eV lower.", "With r²SCAN, VASP also relaxed the states that are stable or nearly so in a larger supercell, of 175 atoms whose images lie 12.8 Å apart, and corrected them likewise. That changed their energies by −0.04 eV at +2 and −0.04 eV at +1. DD-RSH-CAM wasn't run in that cell, and its energies at those charges are given the same changes. Any other charge takes the change of the nearest one that was repeated without a trapped carrier. Where its own electron is spread and not trapped, that state takes the change of the one without it.", "As the Fermi level rises through the gap, the defect's charge goes from +2 to +1, then 0. (+2/+1) lies 4.12 eV above the valence-band top and 0.37 eV below the conduction-band bottom. (+1/0) isn't settled: at a charge of 0, a further electron may well be held like the one before it, but this method can't show by how much. It isn't known whether the defect can turn negative.", "Counting from the valence-band top, the study from r²SCAN's energies, in HSE06's gap of 3.0 eV, has (+2/+1) at 2.91 eV; (+1/0) not settled. That puts (+2/+1) 0.11 eV below HSE06's conduction-band bottom. That study's energy at a charge of +1 isn't plain r²SCAN's, whose self-interaction tends to spread a carrier. The trapped electron's energy is taken from its orbital, as calculated in the same structure without that carrier.", "At a charge of +2, it has 4 O at 1.84 Å, where Zn had 4 O at 2.00 Å. At a charge of +1, with one unpaired electron and 89% of the atoms' spin on one Ti, it has 5 O at 1.91 to 2.24 Å, where Zn had 4 O at 2.00 Å.", "The defect's own relaxation in DD-RSH-CAM gained 0.08 eV at +2 and 0.01 eV at +1.", "At a charge of +1 the defect can capture a hole from the valence-band top, which frees 4.12 eV. The atoms then move, by 1.8 amu^½ Å in mass-weighted distance, and give 1.36 eV to phonons, so the emission peaks at 2.76 eV. Of that relaxation, 0.37 eV is the correction for the cell's size, mostly for the ions' polarisation beyond it. The motion and its forces are only those within the cell. By the forces that set off that motion, the phonons' mean energy is 72 meV, and so the Huang–Rhys factor is 19. That makes the band 0.74 eV wide at half its height in the cold, and 0.79 eV at 300 K. The two states' parabolas cross 1.4 eV up, which is the classical barrier to capture without light. Any error in DD-RSH-CAM's gap passes into these energies. Stiff modes rule the phonons' mean energy, so the Huang–Rhys factor is a lower bound. This isn't the light of a transition within Ti's own d or f shells, which wasn't calculated. This hybrid's light, as it's calculated here, wasn't checked against measurement.", "Where Ti has a partly filled d or f shell, its levels are less sure, since its starting structures and spins come from semilocal functionals, and a hybrid too can misplace such a shell.", "In our tests on oxides of Zn, Cd or main-group metals, DD-RSH-CAM's gap was usually wider than the measured one, in nine of them by 0.7 eV on average. So this gap may be too wide, and levels may lie nearer one edge or both than is given."]}, "run_times": ["HSE06 single point, with a search for lower states, in our DFT code (63 atoms): 171 s on 8 vCPUs (AMD EPYC).", "HSE06 relaxation, with a search for lower states, in our DFT code (63 atoms): 124 s on 8 vCPUs (AMD EPYC).", "HSE06 band edges of the host in our DFT code (7 atoms): 11 s on 16 vCPUs (AMD EPYC).", "HSE06 relaxation of the host's own cell in our DFT code (7 atoms): 36 s on 8 vCPUs (AMD EPYC).", "HSE06 band edges of the host in our DFT code (7 atoms): 19 s on 8 vCPUs (AMD EPYC).", "HSE06 relaxation, with a search for lower states, in our DFT code, 2 runs (63 atoms): 20 to 32 s each on one H100.", "DD-RSH-CAM single point, with a search for lower states, in our DFT code (63 atoms): 296 s on 8 vCPUs (AMD EPYC).", "DD-RSH-CAM relaxation, with a search for lower states, in our DFT code (63 atoms): 214 s on 8 vCPUs (AMD EPYC).", "DD-RSH-CAM band edges of the host in our DFT code (7 atoms): 19 s on 16 vCPUs (AMD EPYC).", "DD-RSH-CAM relaxation of the host's own cell in our DFT code (7 atoms): 60 s on 8 vCPUs (AMD EPYC).", "DD-RSH-CAM band edges of the host in our DFT code (7 atoms): 63 s on 8 vCPUs (Intel Xeon).", "DD-RSH-CAM relaxation, with a search for lower states, in our DFT code (63 atoms): 24 s on one H100.", "DD-RSH-CAM relaxation, with a search for lower states, in our DFT code (63 atoms): 42 s on one H200.", "DD-RSH-CAM single point, with a search for lower states, in our DFT code (63 atoms): 14 s on one H200.", "HSE06 single point of a reference in our DFT code, 2 runs (2 atoms): 28 to 37 s each on 8 vCPUs (AMD EPYC).", "r²SCAN single point, with a search for lower states, in our DFT code, 3 runs (63 atoms): 30 to 36 s each on 8 vCPUs (AMD EPYC).", "r²SCAN single point of a reference in our DFT code, 2 runs (2 atoms): 6 s each on 8 vCPUs (AMD EPYC)."]}